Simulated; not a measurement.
{"formula": "ScMn5Al7", "space_group": "Imm2", "property": "electric field gradients and quadrupole couplings", "method": {"name": "r²SCAN", "program": "dft", "known_error": "In our tests on 74 crystals, none a known magnet or with a U, 83 quadrupole couplings lay typically 10% from the measured ones, but small ones can be far off, and in four salts with nearly degenerate d orbitals Fe's Mössbauer splittings were mostly 1.6 to 3 times too large."}, "notes": ["The gradients are for atoms at rest. Vzz is the tensor's principal value of largest size. A coupling is the size of eQVzz/h, for the isotope's tabulated quadrupole moment Q (Stone, IAEA, INDC(NDS)-0833, 2021). A site's number counts its element's sites in the structure's order.", "The remaining notes are on the crystal's structure and ground state.", "r²SCAN can give a metal moments that are too large, or that the real one lacks, and can choose the wrong order.", "r²SCAN's large moments on Mn made several metals' volumes over 5% too large in our tests."], "caution": "Some of these results are doubtful; see the notes after them.", "structure": {"cell": {"a": 5.121, "b": 8.752, "c": 8.766}, "sites": [["Sc", "2a", 0, 0, 0], ["Mn", "2b", 0, 0.5, 0.2622], ["Mn", "8e", 0.2448, 0.2487, 0.7462], ["Al", "2a", 0, 0, 0.333], ["Al", "2a", 0, 0, 0.6502], ["Al", "2b", 0, 0.5, 0.7201], ["Al", "4d", 0, 0.2893, 0.4907], ["Al", "4d", 0, 0.3404, 0.0004]], "relaxed_in": "r²SCAN", "starting_structure": "a calculated one from the Alexandria database"}, "values": {"sites": {"Sc": {"Vzz_1e21_V_per_m2": 1.23, "asymmetry": 0.05, "isotope": "45Sc", "quadrupole_coupling_size_MHz": 6.53, "highest_NQR_line_MHz": 1.4}, "Mn1": {"Vzz_1e21_V_per_m2": -6.19, "asymmetry": 0.32, "isotope": "55Mn", "quadrupole_coupling_size_MHz": 49.4, "highest_NQR_line_MHz": 14.5}, "Mn2": {"Vzz_1e21_V_per_m2": -5.99, "asymmetry": 0.52, "isotope": "55Mn", "quadrupole_coupling_size_MHz": 47.8, "highest_NQR_line_MHz": 13.7}, "Al1": {"Vzz_1e21_V_per_m2": -1.9, "asymmetry": 0.35, "Vzz_axis": "along b", "isotope": "27Al", "quadrupole_coupling_size_MHz": 6.73, "highest_NQR_line_MHz": 1.97}, "Al2": {"Vzz_1e21_V_per_m2": -1.52, "asymmetry": 0.02, "Vzz_axis": "at 31° to its shortest bond (to Mn)", "isotope": "27Al", "quadrupole_coupling_size_MHz": 5.38, "highest_NQR_line_MHz": 1.61}, "Al3": {"Vzz_1e21_V_per_m2": 3.37, "asymmetry": 0.93, "Vzz_axis": "along c", "isotope": "27Al", "quadrupole_coupling_size_MHz": 12.0, "highest_NQR_line_MHz": 3.2}, "Al4": {"Vzz_1e21_V_per_m2": -3.06, "asymmetry": 0.95, "Vzz_axis": "along c", "isotope": "27Al", "quadrupole_coupling_size_MHz": 10.9, "highest_NQR_line_MHz": 2.89}, "Al5": {"Vzz_1e21_V_per_m2": -2.61, "asymmetry": 0.44, "Vzz_axis": "at 38° to its shortest bond (to Mn)", "isotope": "27Al", "quadrupole_coupling_size_MHz": 9.24, "highest_NQR_line_MHz": 2.68}}}, "ground_state": {"method": "r²SCAN", "program": "dft", "energy_above_hull_meV_per_atom": 74, "magnetic_order": "antiferromagnetic"}, "notes_on_the_results": {"notes": ["By Löwdin's projections, Al3's p orbital along the axis of Vzz holds 0.71 electrons, and the two across it 0.91 each on average; Al4's p orbital along the axis of Vzz holds 0.96 electrons, and the two across it 0.79 each on average; Al5's p orbital along the axis of Vzz holds 0.93 electrons, and the two across it 0.73 each on average. These counts move charge from anions to cations, so they compare only between sites with like neighbours, and to about 0.03 electron. In our tests such counts followed large changes of a gradient, but not always those of about 10%.", "At Sc, Mn1 and Mn2, a coarser mesh of k-points may change the gradient by up to a quarter, or by 0.04 × 10²¹ V/m² where it is small.", "The gradients are those of the magnetic state, whose order, uneven filling of the orbitals or slight distortion can give a site a gradient or an asymmetry that the structure's symmetry forbids. Where it makes a site's atoms differ, the largest is given. Vzz runs from −5.99 to −4.46 at Mn2. An NQR line leaves out the hyperfine field of that order, which would split it.", "Where the asymmetry is near 1, Vzz's sign and axis say little.", "The remaining notes are on the crystal's structure and ground state.", "In its magnetic order, a distortion strains the crystal by up to 0.5% and shifts atoms by up to 0.06 Å, which is averaged out in the structure that is given."]}, "run_times": {"this_property": ["r²SCAN single point with electric field gradients, 2 runs (26 atoms, spin-polarised): 92 s (128 k-points) and 3.0 min (240 k-points) on 16 vCPUs (AMD EPYC).", "r²SCAN single point (26 atoms, 288 k-points, spin-polarised): 2.6 min on 16 vCPUs (AMD EPYC).", "Together these used 1.9 vCPU-hours."]}}